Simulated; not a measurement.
{"molecule": "FeCp(CO)2", "what": "The cross section and rate for the ionisation of dicarbonyl(cyclopentadienyl)iron by electrons, with its polarisability, in the gas", "formula": "C7H5FeO2", "ligands": {"Cp": "cyclopentadienyl", "CO": "carbonyl"}, "about": "Each species is calculated as one molecule in vacuum, in its lowest form found. Molecules are chosen to fill series, and some have never been made.", "series": ["The ions of MCp(CO)2, in the gas", "The ions of Fe(CO)2X, in the gas", "The ions of FeCp(CO)ₙ, in the gas"], "method": {"structure": "The lowest form found of the neutral, a doublet, from starts that the learned potential OrbMol-v2 proposed. It was relaxed in ωB97X-D3(BJ), in PySCF.", "cross_section": "The binary-encounter-Bethe (BEB) model of Kim and Rudd (Phys. Rev. A 50, 3954), a formula with no fitted constant, on the binding and kinetic energies of Hartree–Fock orbitals from PySCF 2.15.1. Those are in def2-TZVP. The level with the largest share (44%) of the orbital that ωB97X-D3(BJ)'s ion lacks is moved to ωB97M-V's vertical ionisation energy, as is any that lies above that, and the others keep Hartree–Fock's energies, which are often too deep. The rates depend strongly on those levels, so they're rougher than the peak. It's the total over all the ions that a collision gives, but leaves out excitation followed by autoionisation. Orbitals of like energies are listed together. Atoms beyond Ne have that basis uncontracted, and SBKJC core potentials, after Huo and Kim (Chem. Phys. Lett. 319, 576). Ionisation from those cores is left out.", "on_G₀W₀'s_levels": "The same sum, on ωB97X-D3(BJ)'s orbitals in that basis, with their binding energies from PySCF's G₀W₀ (density-fitted, by analytic continuation), and with no level moved. Each estimates a band of the photoelectron spectrum, without spin–orbit coupling, though beyond about 20 eV a real band often breaks up into satellites. Levels that DFT puts deeper than 40 eV only keep DFT's energies, and are marked so. A level's make-up is Löwdin's, in the free atoms' orbitals. Each spin has levels of its own, which only roughly stand for the ion's multiplets.", "dipole_and_polarisability": "ωB97M-V without its VV10 term, in PySCF, with all electrons in x2c-TZVPPall and diffuse functions. The polarisability is the electronic part alone, from the dipole in small static fields."}, "checks_against_measurements": ["On 1 measured peak cross section of a transition metal's compound, BEB on Hartree–Fock's levels is off by 0.30 Å² (2.0%), but that is too few to judge. BEB on G₀W₀'s levels is off by 9.7%.", "The rates, and the cross sections away from the peak, aren't checked.", "On 23 measured first photoelectron bands of transition metals' compounds (mostly closed shells), G₀W₀ is off by a mean of 0.25 eV (2.6%) and at most 0.7 eV, which passes the limit of 5% that was set beforehand. Their deeper levels aren't checked.", "On 16 measured polarisabilities (of hydrides, halides, three metallocenes and OsO4), ωB97M-V is off by a mean of 0.31 Å³ (3.6%), which passes the limit of 6% that was set beforehand, as do its trends. It had no case like this one, so this counts as unchecked."], "doubts": ["Some of these results are doubtful; see the notes after them."], "vertical_ionisation_energy_eV": {"ωB97M-V": 7.36, "PBE0-D3(BJ)": 7.39, "r²SCAN-D4": 7.64, "B2GP-PLYP-D3(BJ)": 7.76}, "Hartree–Fock_orbitals_[binding_eV,kinetic_eV,electrons]": [[7.2, 56.5, 1, "moved to the ionisation energy"], [9.0, 39.6, 1], [9.5, 39.4, 1], [9.7, 41.0, 2], [12.5, 147.1, 1], [13.2, 131.2, 1], [13.3, 144.5, 1], [13.7, 149.4, 1], [14.2, 122.0, 1, "moved to the ionisation energy"], [14.3, 151.6, 1], [14.7, 38.0, 1], [14.8, 44.5, 2], [14.8, 51.0, 2], [15.0, 53.8, 1], [15.3, 35.1, 1], [15.4, 40.6, 1], [15.8, 45.1, 1], [15.9, 51.1, 1], [16.2, 55.5, 1], [16.6, 67.5, 2], [16.7, 56.2, 2], [17.2, 60.7, 3], [17.8, 55.3, 2], [18.2, 48.8, 1], [18.8, 61.4, 1], [19.8, 31.2, 2], [20.6, 37.4, 4], [21.4, 70.4, 2], [21.6, 63.7, 1], [22.3, 63.0, 1], [26.7, 41.7, 4], [32.5, 38.4, 2], [40.5, 77.3, 4], [74.0, 103.9, 4], [74.9, 103.9, 2], [114.7, 56.4, 2], [306.9, 436.0, 14], [561.5, 794.4, 4]], "BEB_cross_section_Å²": {"8 eV": 0.0877, "10 eV": 0.506, "12 eV": 1.3, "15 eV": 2.45, "20 eV": 5.38, "30 eV": 10.9, "50 eV": 16.2, "70 eV": 17.8, "100 eV": 18.1, "200 eV": 15.3, "500 eV": 9.57, "1000 eV": 5.96}, "its_peak": {"eV": 88, "Å²": 18.2}, "BEB_rate_coefficient_for_Maxwellian_electrons_m³_per_s": {"kT = 2 eV": {"value": 6.8e-16, "with_the_methods'_highest_and_lowest_ionisation_energies": [5.9e-16, 6.8e-16]}, "kT = 3 eV": {"value": 4.1e-15, "with_the_methods'_highest_and_lowest_ionisation_energies": [3.8e-15, 4.1e-15]}, "kT = 5 eV": {"value": 2.2e-14, "with_the_methods'_highest_and_lowest_ionisation_energies": [2.2e-14, 2.2e-14]}, "kT = 10 eV": {"value": 1.1e-13, "with_the_methods'_highest_and_lowest_ionisation_energies": [1.1e-13, 1.1e-13]}}, "on_G₀W₀'s_levels": {"G₀W₀_levels_[binding_eV,kinetic_eV,electrons,make-up]": [[7.5, 85.6, 1, "57% C 2p, 30% Fe 3d"], [7.5, 109.2, 1, "51% Fe 3d, 35% C 2p"], [7.7, 143.9, 1, "77% Fe 3d"], [8.3, 158.7, 1, "82% Fe 3d"], [8.4, 138.4, 2, "72% Fe 3d"], [9.0, 150.9, 1, "77% Fe 3d"], [9.5, 71.9, 2, "64% C 2p, 30% Fe 3d"], [9.6, 54.1, 1, "76% C 2p"], [10.0, 104.0, 1, "49% Fe 3d, 44% C 2p"], [13.2, 38.5, 2, "78% C 2p"], [13.5, 37.7, 4, "77% C 2p"], [13.9, 40.3, 2, "62% C 2p, 22% H 1s"], [14.3, 37.8, 2, "67% C 2p, 26% H 1s"], [14.5, 62.1, 1, "29% C 2p, 26% O 2p"], [14.5, 64.8, 1, "31% O 2p, 27% C 2p"], [15.3, 54.7, 7, "62% O 2p, 31% C 2p"], [15.7, 52.2, 3, "43% O 2p, 34% C 2p"], [17.9, 28.3, 2, "55% C 2p, 29% H 1s"], [18.3, 38.7, 2, "46% C 2p, 25% C 2s"], [18.3, 62.4, 2, "40% O 2p, 21% C 2s"], [18.4, 46.9, 2, "36% C 2p, 24% C 2s"], [18.7, 60.8, 2, "34% O 2p, 28% C 2s"], [22.9, 42.7, 4, "56% C 2s, 30% C 2p"], [27.4, 39.1, 2, "62% C 2s, 25% C 2p"], [34.2, 78.4, 4, "57% O 2s"], [62.1, 103.2, 2, "99% Fe 3p", "DFT's"], [63.4, 103.4, 3, "99% Fe 3p", "DFT's"], [64.1, 103.5, 1, "98% Fe 3p", "DFT's"], [98.4, 56.0, 2, "96% Fe 3s", "DFT's"], [280.9, 435.4, 14, "99% C 1s", "DFT's"], [524.8, 793.7, 4, "100% O 1s", "DFT's"]], "BEB_cross_section_Å²": {"8 eV": 0.0659, "10 eV": 0.619, "12 eV": 1.5, "15 eV": 3.06, "20 eV": 7.08, "30 eV": 13.6, "50 eV": 19.5, "70 eV": 21.3, "100 eV": 21.5, "200 eV": 18.2, "500 eV": 11.3, "1000 eV": 7.03}, "its_peak": {"eV": 86, "Å²": 21.6}, "BEB_rate_coefficient_for_Maxwellian_electrons_m³_per_s": {"kT = 2 eV": 8.1e-16, "kT = 3 eV": 5e-15, "kT = 5 eV": 2.8e-14, "kT = 10 eV": 1.4e-13}, "agreement": "Its first level, at 7.46 eV, is 1% above ωB97M-V's vertical ionisation energy. Its peak is 19% above that on Hartree–Fock's levels, and its rate at kT = 3 eV is 23% above theirs."}, "in_ωB97M-V": {"dipole_moment_D": 2.06, "mean_polarisability_Å³": 16.3}, "atoms_in_ωB97X-D3(BJ)_Å": "Fe 0.000 0.000 0.000; C 1.123 -0.117 1.819; C -0.219 -0.607 2.013; C -0.397 -1.744 1.182; C 0.787 -1.917 0.417; C 1.740 -0.921 0.839; H 1.570 0.734 2.331; H -0.948 -0.206 2.717; H -1.309 -2.335 1.092; H 0.966 -2.699 -0.321; H 2.752 -0.805 0.453; C 0.543 0.175 -1.686; O 0.957 0.281 -2.749; C -0.624 1.662 0.134; O -0.979 2.744 0.264", "notes_on_the_results": {"doubts": ["In the reference determinant of B2GP-PLYP-D3(BJ), FeCp(CO)2 is a mixture of spins (⟨S²⟩ is 1.00, against 0.75 for a pure doublet), which makes B2GP-PLYP-D3(BJ) less sure."]}, "run_times": ["ωB97X-D3(BJ) relaxations of a neutral species, with its vibrations, and its single points in four functionals and with spin–orbit coupling, and its ions at that structure, its Hartree–Fock orbitals and its dipole in small fields, in PySCF (15 atoms): 2,605 s on 8 vCPUs (AMD EPYC).", "ωB97X-D3(BJ) single points of a neutral and its cation, with the neutral's Hartree–Fock orbitals and G0W0 levels, in PySCF (15 atoms): 420 s on 8 vCPUs (AMD EPYC)."]}